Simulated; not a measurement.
{"formula": "ReSi", "space_group": "P2_13", "property": "relaxed structure and ground state", "method": {"name": "optB88-vdW", "program": "VASP 6.6.1", "in_general": "The crystal is relaxed with density functional theory in VASP, a plane-wave PAW code, using optB88-vdW, a nonlocal van der Waals functional, with spin. DFT starts from a learned potential's guess (PET-MAD or PET-OMat) where that lies near the starting structure, and from the starting structure too where the guess goes far. A few collinear magnetic orders are tried wherever a moment survives, and the relaxation keeps the starting symmetry unless such an order lowers it. All this is at 0 K, for perfectly ordered crystals, without zero-point energy, spin–orbit coupling or a Hubbard U. VASP gives the energies, forces and stresses, and our own optimiser moves the atoms and the cell, with the stress corrected for the finite cutoff."}, "values": {"volume_Å3_per_atom": 13.95, "density_g_per_cm3": 12.75, "formation_energy_eV_per_atom": -0.169, "band_gap_eV": 0.0, "magnetic_order": "none"}, "structure": {"cell": {"a": 4.815}, "sites": [["Re", "4a", 0.1178, 0.1178, 0.1178], ["Si", "4a", 0.4063, 0.4063, 0.4063]], "relaxed_in": "optB88-vdW", "starting_structure": "a measured one from the Crystallography Open Database", "before_relaxation": {"space_group": "P2_13", "cell": {"a": 4.775}, "sites": [["Re", "4a", 0.11, 0.11, 0.11], ["Si", "4a", 0.41, 0.41, 0.41]]}}, "measured": ["Measured at an unlisted temperature: a = 4.775 Å (McNees and Searcy, Journal of the American Chemical Society 77, 5290, 1955; COD 4124670). The relaxed volume is 2.5% larger. In the measured cell, the relaxed fractional coordinates put every atom within 0.07 Å of its measured place."], "notes_on_the_results": {"notes": ["Relaxed ReSi: space group P2_13, 8 atoms in the primitive cell, 13.95 Å³ per atom, 12.75 g/cm³", "Neighbours: Re has 7 Si (1 at 2.41, 3 at 2.51 and 3 at 2.72 Å) and 6 Re at 2.95 Å. Si has 7 Re (1 at 2.41, 3 at 2.51 and 3 at 2.72 Å). The shortest Si–Si distance is 2.98 Å.", "Formation energy: −0.169 eV per atom, from hcp Re (space group P6_3/mmc) and Si (space group Fd-3m).", "Magnetism: no moments. No lower state came from starting with parallel spins.", "Band gap (optB88-vdW): none, so it is a metal. The density of states at the Fermi level, averaged over about 0.1 eV, is 0.68 per eV per atom."]}, "run_times": {"this_calculation": ["VASP, optB88-vdW single point, 4 runs (8 atoms): from 14 s (250 k-points, light settings) to 49 s (432 k-points) on 16 vCPUs (AMD EPYC), summing to 2.2 min.", "The learned potential PET-OMat, finite-difference Hessian to precondition DFT's relaxation (8 atoms): 15 s on 4 vCPUs (Intel Xeon).", "VASP, optB88-vdW relaxation (8 atoms, 250 k-points, 3 steps): 88 s on 16 vCPUs (AMD EPYC).", "VASP, optB88-vdW single point with band energies (8 atoms, 432 k-points, bands at 69 k-points): 46 s on 16 vCPUs (AMD EPYC).", "Together these used 72 vCPU-minutes."]}}